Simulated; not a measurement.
{"formula": "Cs3TbTm2Se6", "space_group": "C2/m", "property": "band gap", "method": {"name": "HSE06, without phonons or spin–orbit coupling", "program": "our DFT code", "known_error": "In our tests on six semiconductors with 4f electrons in the core, HSE06's gap was narrower than the measured one, mostly an edge of absorption, by 0.35 eV on average and by up to 0.6."}, "notes": ["HSE06's band edges were sought on its k-mesh, at points where the ground state's bands lie at or near their edges, and where its own levels pointed to a narrower gap. So a place that symmetry doesn't fix is usually taken from those bands, and is only rough.", "Real 4f levels can lie within the gap, and absorb light below it.", "Coordinates of k are in the reciprocal axes of the conventional cell.", "The remaining notes are on the crystal's structure and ground state.", "Tb and Tm are calculated as trivalent, with their 4f electrons held in the core, so those moments and levels are left out. Their PAW files are pslibrary's, regenerated with an added f projector that was set by agreement with VASP.", "Tm's empty 4f level may really lie below the conduction band, and narrow the gap."], "values": {"band_gap_eV": 2.57, "gap_type": "indirect", "valence_top_at": "Γ", "conduction_bottom_at": "zone-boundary point k = (0.5, 0.5, −0.5)", "least_direct_gap_eV": 3.06, "least_direct_gap_at": "near k = (0.51, 0.3, −0.45)"}, "structure": {"cell": {"a": 7.227, "b": 12.518, "c": 8.647, "beta": 106.19}, "sites": [["Cs", "2a", 0, 0, 0], ["Cs", "4g", 0, 0.3346, 0], ["Tb", "2d", 0, 0.5, 0.5], ["Tm", "4h", 0, 0.1668, 0.5], ["Se", "4i", 0.2239, 0, 0.6849], ["Se", "8j", 0.2307, 0.3311, 0.6855]], "relaxed_in": "r²SCAN+rVV10", "starting_structure": "a calculated one from the Alexandria database"}, "ground_state": {"method": "r²SCAN+rVV10", "program": "our DFT code", "energy_above_hull_meV_per_atom": 2, "band_gap_eV": 2.09, "magnetic_order_without_4f_moments": "none"}, "run_times": {"this_property": ["Our DFT code, HSE06 single point with band energies (12 atoms, 30 k-points, bands at 4 k-points): 4.8 min on 16 vCPUs (Intel Xeon)."]}}